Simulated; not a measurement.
{"formula": "SrZrSiO5", "space_group": "C2/c", "property": "band gap", "method": {"name": "HSE06, without phonons or spin–orbit coupling, but for the values that name the coupling", "program": "dft"}, "notes": ["HSE06's band edges were sought on its k-mesh, at points where the ground state's bands lie at or near their edges, and where its own levels pointed to a narrower gap. So a place that symmetry doesn't fix is usually taken from those bands, and is only rough.", "Coordinates of k are in the reciprocal axes of the conventional cell."], "values": {"band_gap_eV": 6.1, "gap_type": "indirect", "valence_top_at": "near k = (0.48, 0.04, −0.02)", "conduction_bottom_at": "Γ", "least_direct_gap_eV": 6.14, "least_direct_gap_at": "Γ", "band_gap_with_spin_orbit_eV": 6.1}, "structure": {"cell": {"a": 6.883, "b": 9.187, "c": 7.451, "beta": 113.41}, "sites": [["Sr", "4e", 0, 0.3348, 0.25], ["Zr", "4a", 0, 0, 0], ["Si", "4e", 0, 0.683, 0.25], ["O", "4e", 0, 0.078, 0.25], ["O", "8f", 0.0968, 0.2138, 0.6245], ["O", "8f", 0.1792, 0.4264, 0.9017]], "relaxed_in": "r²SCAN", "starting_structure": "a calculated one from the Alexandria database"}, "ground_state": {"method": "r²SCAN", "program": "dft", "energy_above_hull_meV_per_atom": 18, "band_gap_eV": 4.94, "magnetic_order": "none"}, "notes_on_the_results": {"notes": ["Spin–orbit coupling doesn't change the gap in r²SCAN on this structure, and so is taken not to change HSE06's."], "on_the_method": {"known_error": "In our tests on 19 crystals other than halides to which it gave over 6 eV, HSE06 missed the measured gap, mostly an edge of absorption, by 0.65 eV on average, and was usually too narrow."}}, "run_times": {"this_property": ["HSE06 single point with band energies (16 atoms, 24 k-points, bands at 3 k-points): 19 s on 16 vCPUs (AMD EPYC).", "r²SCAN+SOC single point with band energies (16 atoms, 45 k-points, with a search for the band edges over many further k-points): 16 s on 16 vCPUs (AMD EPYC).", "Together these used 9.3 vCPU-minutes.", "Of these, the runs added for a study of the band edges with spin–orbit coupling (methods run: r²SCAN+SOC) used 4.3 vCPU-minutes.", "A calculation may also rest on runs that weren't added for it."]}}